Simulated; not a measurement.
{"formula": "BaAu4Bi2", "space_group": "I4/mmm", "property": "Mössbauer parameters", "of": {"nucleus": "197Au"}, "method": {"name": "r²SCAN+rVV10", "program": "dft", "known_error": "Those of linear gold(I) were 11 to 38% too small, and those of square-planar gold(III) up to 1.9 mm/s off, most of all where the measured one is near zero."}, "notes": ["Spin–orbit coupling is left out, which can move the gradients at and beside Au and Bi. In our tests it moved some heavy elements' by next to nothing, and Bi's in Bi₂Se₃ by over half.", "The line was fitted to shifts from −1.47 to +2.45 mm/s, so one outside that range may be further off."], "structure": {"cell": {"a": 7.445, "c": 6.289}, "sites": [["Ba", "2a", 0, 0, 0], ["Au", "8h", 0.313, 0.313, 0], ["Bi", "4d", 0, 0.5, 0.25]], "relaxed_in": "r²SCAN+rVV10", "starting_structure": "a calculated one from the Alexandria database"}, "values": {"sites": {"Au": {"isomer_shift_mm_per_s": null, "quadrupole_splitting_mm_per_s": -0.92, "Vzz_1e21_V_per_m2": -8.6, "asymmetry": 0.15, "Vzz_axis": "at right angles to c"}}}, "ground_state": {"method": "r²SCAN+rVV10", "program": "dft", "energy_above_hull_meV_per_atom": 137, "magnetic_order": "none"}, "notes_on_the_results": {"notes": ["The parameters are for atoms at rest. Velocities are for the γ ray of 77.3 keV. The splitting has the sign of eQVzz, for the ground level's tabulated quadrupole moment Q of +547 mb (Stone, IAEA, INDC(NDS)-0833, 2021).", "At Au the isomer shift comes out as +2.89 mm/s.", "By Löwdin's projections in the DFT code, Au's d orbitals hold 9.73 electrons, and dxy + dx²−y² − (dxz + dyz)/2 − dz² is +0.04, with z along the axis of Vzz. These counts move charge from anions to cations, so they compare only between sites with like neighbours, and to about 0.03 electron. A positive imbalance makes Vzz more positive, but uneven p orbitals, which aren't counted, often outweigh it.", "The isomer shift is against a source in Pt, from the density at the nucleus by a straight line that is fitted to the measured shifts of 12 sites. It misses those by nearly a fifth of their range, so the shift isn't given as a value."]}, "run_times": {"this_property": ["r²SCAN+rVV10 single point with electric field gradients (7 atoms, 2,304 k-points): 69 s on 4 vCPUs (Intel Xeon).", "r²SCAN+rVV10 single point with electric field gradients on a coarser k-mesh as a check (7 atoms, 1,008 k-points): 18 s on 4 vCPUs (Intel Xeon).", "r²SCAN+rVV10 single point (7 atoms, 8×8×8 k-mesh): 30 s on 4 vCPUs (Intel Xeon).", "Together these used 7.8 vCPU-minutes."]}}